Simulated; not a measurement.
{"formula": "Rb2MnH5", "space_group": "P4/mmm", "property": "effective masses", "method": {"name": "r²SCAN without spin–orbit coupling or phonons, as the bare bands' conductivity masses, averaged over each edge's carriers at 300 K", "program": "The DFT code and BoltzTraP2 26.3.1", "known_error": "We have no test on magnets, whose masses depend strongly on the functional."}, "notes": ["A carrier's mass is the harmonic mean over directions.", "The distance to the next band is the least at one k-point, among the states within 0.1 eV of the edge.", "The moments are held in their order, which a real crystal may have lost at 300 K. Another order, even of nearly the same energy, can halve or double a heavy mass.", "Values are capped at 50 mₑ. A heavier mass is only rough, and the interpolation's noise can make it far too light.", "The remaining notes are on the crystal's structure and ground state.", "r²SCAN can choose the wrong magnetic order, or give one to a crystal that really has none."], "caution": "Some of these results are doubtful; see the notes after them.", "structure": {"cell": {"a": 6.038, "c": 4.01}, "sites": [["Rb", "2e", 0, 0.5, 0.5], ["Mn", "1a", 0, 0, 0], ["H", "1b", 0, 0, 0.5], ["H", "4j", 0.1987, 0.1987, 0]], "relaxed_in": "r²SCAN", "starting_structure": "a calculated one, made by putting other elements into a structure from the Materials Project or the Crystallography Open Database and relaxing it with the learned potential PET-OMat"}, "values": {"electron_mass_mₑ": 1.1, "electron_masses_by_direction_mₑ": {"in the ab plane": 0.73, "along c": "over 50"}, "electron_density_of_states_mass_mₑ": 2.2, "effective_density_of_conduction_states_at_300_K_per_cm3": 8.1e+19, "distance_to_the_next_conduction_band_of_its_spin_eV": 0.74, "hole_mass_mₑ": 1.0, "hole_masses_by_direction_mₑ": {"in the ab plane": 9.4, "along c": 0.36}, "hole_density_of_states_mass_mₑ": 2.8, "effective_density_of_valence_states_at_300_K_per_cm3": 1.2e+20, "distance_to_the_next_valence_band_of_its_spin_eV": 2.86}, "ground_state": {"method": "r²SCAN", "program": "dft", "energy_above_hull_meV_per_atom": 16, "magnetic_order": "antiferromagnetic"}, "notes_on_the_results": {"notes": ["Electrons: 0.73 mₑ in the ab plane and 350 along c, with a harmonic mean of 1.09. Their density-of-states mass, with all bands and valleys, is 2.18 mₑ. At the edge's own wavevector, the next band of its spin lies 0.85 eV higher. Among the states within 0.1 eV of the edge, that vertical distance falls to about 0.74 eV.", "The gap of these bands, 0.64 eV, is well under HSE06's, 1.67, but HSE06 can overstate the gaps of such compounds, so either may be the nearer.", "The magnetic cell is twice as large as the crystal's primitive cell. That folds the bands, so the next band can be the same one, brought from another wavevector.", "The remaining notes are on the crystal's structure and ground state.", "Without a U, the gap in r²SCAN of a compound with moments on an open d shell can be several times too narrow."]}, "run_times": {"this_property": ["r²SCAN single point with band energies, 5 runs (16 atoms, 150 k-points, spin-polarised): from 12 s (bands at 30 k-points) to 31 s (bands at 320 k-points) on 16 vCPUs (Intel Xeon), summing to 1.8 min.", "BoltzTraP2, band interpolation and Boltzmann transport (16 atoms, 4 bands, 396 irreducible k-points): 5 s on 4 vCPUs (AMD EPYC).", "Together these used 30 vCPU-minutes."]}}